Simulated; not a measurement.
{"formula": "CaTi2O5", "space_group": "Pmmn", "property": "Seebeck coefficient against doping and temperature", "of": {"carriers": "holes"}, "method": {"name": "Boltzmann equation at a constant relaxation time, on r²SCAN's bands with spin–orbit coupling", "program": "The DFT code and BoltzTraP2 26.3.1", "known_error": "In our only tests with gaps over 1 eV in r²SCAN, on three oxides and TiCoSb, whose gaps reach 2.2 eV, it fell short of all 14 measured coefficients, typically by a third. Our checks add no k-points between the lines that a note describes, so a value can occasionally be off by several times what they show, above all where many bands cross near an edge, as in a supercell."}, "notes": ["Each mass is that of one parabolic band with as many holes and the same conductivity or Seebeck coefficient.", "The values without an axis are for grains of all orientations side by side.", "While one sign of carrier conducts, the coefficient depends on how the relaxation time changes with energy, and not on its length. The second set of values has scattering in proportion to the density of states, which in doped crystals missed measurements by more, nearly always falling short, and sometimes had the wrong sign.", "Doping only moves the Fermi level in the static crystal's bands, which is crude at 10²¹ per cm³. Phonon drag and polarons are left out, and whether the crystal can be so doped or so heated isn't calculated.", "The remaining notes are on the crystal's structure and ground state.", "In a wide-gap oxide of Ti, V, Nb, Ta, Mo or W, the gap in r²SCAN is typically 0 to 15% below the measured edge of absorption, by our tests."], "caution": "Some of these results are doubtful; see the notes after them.", "values": {"net_doping_per_cm3": [1e+18, 1e+19, 1e+20, 1e+21], "seebeck_coefficient_microvolt_per_K": {"300 K": [721, 523, 330, 167], "600 K": [829, 630, 433, 241], "900 K": [870, 671, 473, 276]}, "seebeck_coefficient_with_scattering_by_density_of_states_microvolt_per_K": {"300 K": [616, 418, 226, 73], "600 K": [750, 551, 355, 175], "900 K": [821, 623, 425, 235]}, "seebeck_coefficient_by_axis_microvolt_per_K": {"a": {"300 K": [700, 502, 307, 124], "600 K": [797, 598, 401, 210], "900 K": [860, 662, 464, 271]}, "b": {"300 K": [721, 524, 331, 172], "600 K": [830, 632, 434, 242], "900 K": [null, null, null, null]}, "c": {"300 K": [776, 578, 388, 219], "600 K": [870, 672, 474, 277], "900 K": [914, 716, 518, 320]}}, "conductivity_over_relaxation_time_1e18_per_ohm_m_s": {"300 K": [0.0087, 0.087, 0.85, 7.2], "600 K": [0.0059, 0.059, 0.58, 5.5], "900 K": [0.0047, 0.047, 0.46, 4.5]}, "conductivity_over_relaxation_time_by_axis_1e18_per_ohm_m_s": {"a": {"300 K": [0.0054, 0.054, 0.52, 4.1], "600 K": [0.0028, 0.028, 0.28, 2.4], "900 K": [0.002, 0.02, 0.2, 1.9]}, "b": {"300 K": [0.019, 0.19, 1.8, 16], "600 K": [0.013, 0.13, 1.3, 12], "900 K": [null, null, null, null]}, "c": {"300 K": [0.0017, 0.017, 0.17, 1.8], "600 K": [0.0017, 0.017, 0.17, 1.7], "900 K": [0.0017, 0.017, 0.17, 1.6]}}, "fermi_level_below_the_valence_band_top_eV": {"300 K": [-0.15, -0.09, -0.02, 0.05], "600 K": [-0.37, -0.25, -0.13, 0.0], "900 K": [-0.61, -0.44, -0.26, -0.07]}, "conductivity_mass_in_electron_masses": {"300 K": [3.2, 3.2, 3.3, 3.9], "600 K": [4.8, 4.8, 4.8, 5.1], "900 K": [6.0, 6.0, 6.1, 6.3]}, "seebeck_mass_in_electron_masses": {"300 K": [5.8, 5.8, 6.0, 7.1], "600 K": [6.7, 6.7, 6.7, 6.8], "900 K": [6.1, 6.1, 6.1, 6.0]}, "highest_power_factor_over_relaxation_time_1e10_W_per_m_K2_s": {"300 K": 20, "600 K": 32, "900 K": 34}, "doping_at_that_power_factor_per_cm3": {"300 K": 1e+21, "600 K": 1e+21, "900 K": 1e+21}, "seebeck_coefficient_at_that_power_factor_microvolt_per_K": {"300 K": 167, "600 K": 241, "900 K": 276}, "gap_of_these_bands_eV": 3.53}, "structure": {"origin_choice": 2, "cell": {"a": 3.607, "b": 11.599, "c": 4.902}, "sites": [["Ca", "2a", 0.25, 0.25, 0.1376], ["Ti", "4e", 0.25, 0.5982, 0.394], ["O", "2b", 0.25, 0.75, 0.54], ["O", "4e", 0.25, 0.0757, 0.4676], ["O", "4e", 0.25, 0.6271, 0.0525]], "relaxed_in": "r²SCAN", "starting_structure": "a calculated one from the Materials Project"}, "ground_state": {"method": "r²SCAN", "program": "dft", "energy_above_hull_meV_per_atom": 24, "magnetic_order": "none"}, "notes_on_the_results": {"notes": ["The bands have a gap of 3.53 eV, against a gap of 3.53 eV without spin–orbit coupling.", "Within 0.3 eV of their top, the valence bands have maxima at Γ (one valley), at a point near k = (0.15, 0.5, 0.5) (2 valleys, 0.08 eV lower), at a point near k = (0.4, 0.5, 0) (2 valleys, 0.14 eV lower), at the zone-boundary point k = (0, 0, 0.5) (one valley, 0.23 eV lower) and further off at other points. Here k is in the reciprocal axes of the conventional cell. Valleys with a barrier of under 15 meV between them count as one. Where two bands cross, the interpolation can make the crossing look like a valley.", "The sums count the calculated bands' states within 1.2 eV of the band edges, with BoltzTraP2's limit on the Fermi function's argument (fd._FD_XMAX) set to 60. For the second set, our script finds the mean squared velocity at each energy in bins of 0.005 meV, on up to eight randomly shifted k-meshes.", "BoltzTraP2 interpolated the bands from 580 k-points that symmetry leaves distinct, and misses further points near the edges by about 1 meV. The crystal's lattice planes lie up to 11.6 Å apart, so each k-point near a band edge was put on a line of 12 across the zone, at right angles to those planes. As a check, the sums were repeated with lines of half as many, and with a Fourier series that is smoother from one line to the next, each time with other random shifts. That changes the given tables of Seebeck coefficients and conductivities by 5% or less, with a coefficient's size taken as at least 86 μV/K and at most 500. Any that it changes by over 5%, or doesn't give, is null, as is an axis's coefficient wherever its conductivity is. So is any mass or power factor that rests on one, or itself changes by over 10%, or whose best doping isn't settled.", "The highest power factor is sought among the dopings of 10¹⁷ to 10²¹ per cm³ that give the coefficient the carriers' own sign, and leave the Fermi level within 0.5 eV of the gap. At 300, 600 and 900 K it is still rising at one of those limits.", "The remaining notes are on the crystal's structure and ground state.", "The crystal lies 24 meV per atom above another structure of this formula, one built by analogy with a form of CaGe₂O₅, in space group Pbam."]}, "run_times": {"this_property": ["r²SCAN+SOC single point with band energies, 3 runs (16 atoms, 48 k-points): from 25 s (bands at 36 k-points) to 64 s (bands at 131 k-points) on 16 vCPUs (Intel Xeon), summing to 2.1 min.", "r²SCAN+SOC single point with band energies, 2 runs (16 atoms, 48 k-points): 49 s (bands at 197 k-points) and 2.0 min (bands at 198 k-points) on 16 vCPUs (Intel Xeon).", "BoltzTraP2, band interpolation and Boltzmann transport, 3 runs (16 atoms, 18 bands): from 29 s to 34 s (both of those: 580 irreducible k-points) on 4 vCPUs (AMD EPYC), summing to 93 s.", "BoltzTraP2, band interpolation and search for valleys (16 atoms, 18 bands, 191 irreducible k-points): 4 s on 4 vCPUs (AMD EPYC).", "Together these used 86 vCPU-minutes."]}}